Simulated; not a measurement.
{"step": "CHOH* → COH* + H*", "face": "Al₃Ti(110)", "about": "Part of a network of reactions for the thermal atomic layer deposition of Al3Ti on itself. The slab was cut from the crystal at rev-vdW-DF2's lattice (a = 3.833, c = 8.610 Å), and is 8.1 Å thick, with its lowest 57% of atoms held and Al outermost. In rev-vdW-DF2 it had the lowest surface energy of 23 endings of 9 low-index faces that aren't polar, each in its smallest cell, at chemical potentials midway between those of the film's equilibria with its two neighbouring solids. In rev-vdW-DF2's tests of this slab with Cl, CO and an adatom, a finer k-mesh than the energies' moved an energy of adsorption by up to 0.03 eV (1.9%), a wider cell (where the site was the same) by 0.007 eV (0.5%), and more held layers by 0.07 eV (4.5%), where the percentages are of those energies' mean size.", "method": "Plane-wave PAW DFT in our DFT code. rev-vdW-DF2 made the structures and vibrations, from starts that learned potentials proposed, and r²SCAN+rVV10, optB88-vdW and RPBE are single points on those structures. optB88-vdW is close kin to rev-vdW-DF2, so their agreement shows little, and RPBE has no dispersion, so it binds large fragments too weakly. A star marks what is adsorbed. Each fragment is alone in its cell on a clean face, where a film that grows is crowded and rough. Energies are electronic, with no zero-point energy unless they say so. The slab is Al66Ti18, with its lowest 48 atoms held, in a cell of 1.40 nm² by 25 Å, with a dipole correction. Its k-mesh is 2×2 shifted for structures and 3×3 shifted for energies, which are extrapolated from a Gaussian smearing of 0.2 eV. Each energy had a search for lower electronic states. rev-vdW-DF2's also tested for a magnet, and the other methods have spin only where it found one. Wavenumbers are with the slab held still, so by the reduced mass the stretch of a bond to one of its atoms is too low, by up to about half where that atom is much the lighter. Reactants and products are each at their lowest found, and apart, from runs that aren't among those timed here. Atoms count as bonded within 1.22 times the sum of their covalent radii plus 0.1 Å, and hollows of different stacking aren't told apart.", "search": "The learned potential PET-MAD began 18 scans and 40 guesses with the bonds half made, and refined the lowest, which it also tried at 24 other places. Another learned potential climbed from 32 copies of the lowest tops. DFT tried 2 of the lowest paths, and a lower one may exist. Moves between sites and conformers are taken to be faster than the step. One calculator jumped between all these structures, which is the likely cause of any warning on its trajectory's energy.", "known_errors": ["Against 15 barriers of small molecules on Ru, Rh, Ir and NiAl, derived from measurements (three are those of functionals that match molecular beams, one of them RPBE), the mean absolute error was 0.41 eV (46% of the mean size) in rev-vdW-DF2, 0.50 (55%) in r²SCAN+rVV10, 0.35 (39%) in optB88-vdW and 0.16 (18%) in RPBE. On average rev-vdW-DF2 put the 7 from the gas 0.56 eV (77%) too low, the 5 splittings on the surface 0.29 eV (31%) too low and the 3 recombinations 0.28 eV (22%) too high. In rev-vdW-DF2, 29 differences between them of over 0.2 eV (0.87 on average) were 58% off, and 86% had the right sign. So rev-vdW-DF2 missed our pass mark (0.2 eV and 25%, with differences under 50% off and 85% right in sign). RPBE met it. Trends between faces are barely tested. No measured case had a halogen, a precursor or a large ligand, or was on Mo or a silicide.", "A random 162 steps were searched again on PET-MAD alone, about three times as hard and from another seed. In rev-vdW-DF2 its top was over 0.1 eV lower (about 14% of a typical barrier) in 24, and that much higher in 11. Only 10 of the lower ones were converged saddles that lead to the products, and those were at most 0.5 eV lower.", "As a test of the program alone, VASP made r²SCAN+rVV10 single points on the same structures for 1099 steps of smaller fragments without spin. Its barriers differed from our DFT code's by a mean 0.004 eV (0.6% of their mean size), and by at most 0.03."], "outcome": "The top is a saddle that was converged on DFT's forces, with a negative curvature along its mode. DFT relaxations from its two sides gave the structures before and after it. Those could stop at 0.05 eV/Å, so either may be a shelf and no true minimum.", "top_above_the_reactants_eV": {"rev-vdW-DF2": 0.47, "r²SCAN+rVV10": 0.58, "optB88-vdW": 0.55, "RPBE": 0.49, "range": "0.11 eV, 21% of their mean size (0.11 eV without RPBE)"}, "reaction_energy_eV": {"rev-vdW-DF2": 0.14, "r²SCAN+rVV10": 0.25, "optB88-vdW": 0.18, "RPBE": 0.19, "range": "0.11 eV, 58% of their mean size (0.11 eV without RPBE)", "signs": "agree"}, "rates": {"about": "By transition-state theory, at kT/h over the highest in free energy of the top and the two sides, with no tunnelling, diffusion or count of equivalent paths. Where two fragments meet, a constant is per site, and is to be multiplied by both coverages. The adsorbate's atoms vibrate harmonically on a rigid slab, with imaginary modes and those under 50 cm⁻¹ raised to that, which understates the entropy of what is loosely bound.", "°C": [200, 300, 400], "forward": {"rev-vdW-DF2_zero_point_change_to_the_top_eV": -0.14, "rev-vdW-DF2_prefactor_over_the_top_at_300_°C_per_s": "8.4e+12", "log10_rate_constant_per_s": {"rev-vdW-DF2": [9.4, 10.0, 10.5], "r²SCAN+rVV10": [8.2, 9.1, 9.7], "optB88-vdW": [8.5, 9.3, 9.9], "RPBE": [9.1, 9.8, 10.3], "range": [1.2, 0.9, 0.8], "range_without_RPBE": [1.2, 0.9, 0.8]}}, "backward": {"rev-vdW-DF2_zero_point_change_to_the_top_eV": -0.03, "rev-vdW-DF2_prefactor_over_the_top_at_300_°C_per_s": "8.9e+12", "log10_rate_constant_per_s": {"rev-vdW-DF2": [9.7, 10.3, 10.7], "r²SCAN+rVV10": [9.6, 10.3, 10.7], "optB88-vdW": [9.2, 9.9, 10.4], "RPBE": [10.0, 10.5, 10.9], "range": [0.8, 0.6, 0.5], "range_without_RPBE": [0.5, 0.4, 0.3]}}}, "in_rev-vdW-DF2": {"apart": {"CHOH*": "C to 2 Al and 1 Ti; O to 1 Al", "COH*": "C to 2 Al and 1 Ti", "H*": "H to 2 Al and 1 Ti"}, "along_the_path": {"before": {"eV_against_the_top_on_the_structures_mesh": -0.49, "parting_C1–H2_Å": 1.1, "bonded": "C to 2 Al and 1 Ti; O to 1 Al"}, "top": {"eV_against_the_top_on_the_structures_mesh": 0.0, "parting_C1–H2_Å": 1.55, "bonded": "C to 2 Al and 1 Ti; H to 1 Al and 1 Ti"}, "after": {"eV_against_the_top_on_the_structures_mesh": -0.27, "parting_C1–H2_Å": 2.34, "bonded": "C to 2 Al and 1 Ti; H to 2 Al and 1 Ti"}}, "at_the_top": {"bonds_to_the_slab_Å": {"C1–Al(s)": [2.0, 2.13], "C1–Ti(s)": [2.12], "H2–Ti(s)": [1.78], "H2–Al(s)": [1.97]}, "own_bonds_Å": {"C1–O3": 1.39, "O3–H4": 0.99}, "bader_charge_e": -1.94, "bader_charges_e": {"C1": -0.94, "H2": -0.47, "O3": -1.05, "H4": 0.52}, "work_function_eV": {"clean": 4.3, "with_it": 4.31}, "d_band_centre_of_the_bonded_atoms_when_clean_eV": 1.23, "largest_move_of_a_slab_atom_Å": 0.31, "wavenumbers_cm-1": "749i 132 169 318 367 436 498 532 1025 1234 1567 3384", "structure_Å": "C1 0.00 0.00 0.74; H2 0.71 -1.34 0.40; O3 -0.22 -0.30 2.08; H4 -0.68 -1.17 2.13; Ti(s) -0.16 -0.98 -1.12; Al(s) 1.31 1.39 0.15; Al(s) -1.58 1.22 -0.01; Al(s) 1.17 -3.21 0.00"}}, "run_times": ["a search for a fragment's poses with the learned potential PET-MAD (88 atoms): 148 s on 16 vCPUs (AMD EPYC).", "a search for a step's saddles with the learned potential PET-MAD (88 atoms): 436 s on 16 vCPUs (AMD EPYC).", "rev-vdW-DF2 search for a saddle and its ends in our DFT code, with the learned potential PET-MAD choosing the steps (88 atoms): 441 s on 16 vCPUs (AMD EPYC).", "rev-vdW-DF2 relaxation of a slab in our DFT code (84 atoms): 22 s on 16 vCPUs (AMD EPYC).", "rev-vdW-DF2 single point on a slab in our DFT code, with a search for lower electronic states, 3 runs (84 to 88 atoms): 16 to 230 s each on 16 vCPUs (AMD EPYC).", "r²SCAN+rVV10 single point on a slab in our DFT code, with a search for lower electronic states, 2 runs (84 to 88 atoms): 87 to 101 s each on 16 vCPUs (AMD EPYC).", "optB88-vdW single point on a slab in our DFT code, with a search for lower electronic states, 2 runs (84 to 88 atoms): 23 to 65 s each on 16 vCPUs (AMD EPYC, Intel Xeon).", "RPBE single point on a slab in our DFT code, with a search for lower electronic states, 2 runs (84 to 88 atoms): 21 to 91 s each on 16 vCPUs (AMD EPYC, Intel Xeon).", "searches for saddles and their ends with a learned potential, and not DFT (88 atoms): 13 s on one shared H100.", "rev-vdW-DF2 force constants of an adsorbate by finite differences in our DFT code (88 atoms): 616 s on 16 vCPUs (AMD EPYC)."]}